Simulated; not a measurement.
{"formula": "BaPd4F12", "space_group": "Im-3m", "property": "magnetic ordering temperature, exchange couplings and magnons", "method": {"name": "r²SCAN linear response, with a classical Monte Carlo", "program": "The DFT code and UppASD 6.0.2"}, "notes": ["These values belong to the calculated collinear order, which may well not be the real one, and another order would have others.", "The spins are turned slightly, with all the electrons free to relax, and the energy is mapped on E = −Σ J e·e over pairs of unit vectors, so a positive J favours parallel spins.", "The model leaves out anisotropy, which can hold a collinear order against a small gain.", "The Curie–Weiss temperature is much rougher than an ordering temperature, and can have the wrong sign where couplings compete.", "A coupling's neighbours are the number of such pairs that an atom of its first site has, on average.", "The remaining notes are on the crystal's structure and ground state.", "Without a U, r²SCAN can turn an insulating oxide or halide with moments into a metal.", "r²SCAN can give a metal moments that are too large, or that the real one lacks, and can choose the wrong order."], "caution": "Some of these results are doubtful; see the notes after them.", "structure": {"cell": {"a": 8.28}, "sites": [["Ba", "2a", 0, 0, 0], ["Pd", "8c", 0.25, 0.25, 0.25], ["F", "24h", 0, 0.2372, 0.2372]], "relaxed_in": "r²SCAN", "starting_structure": "a calculated one from the Open Quantum Materials Database"}, "values": {"neel_temperature_K": null, "mean_field_temperature_K": null, "curie_weiss_temperature_K": -277, "model_keeps_the_order": false, "magnon_bandwidth_meV": null, "mean_spins_with_what_they_induce_μB": {"Pd": 1.04}, "chief_couplings": [{"pair": "Pd–Pd", "distance_Å": 4.14, "neighbours": 2, "spins": "parallel", "J_meV": 22.2}, {"pair": "Pd–Pd", "distance_Å": 4.14, "neighbours": 4, "spins": "opposed", "J_meV": -18.8}, {"pair": "Pd–Pd", "distance_Å": 5.85, "neighbours": 4, "spins": "opposed", "J_meV": -2.9}, {"pair": "Pd–Pd", "distance_Å": 5.85, "neighbours": 2, "spins": "parallel", "J_meV": 0.8}, {"pair": "Pd–Pd", "distance_Å": 5.85, "neighbours": 6, "spins": "67% opposed", "J_meV": -0.3}, {"pair": "Pd–Pd", "distance_Å": 8.28, "neighbours": 2, "spins": "parallel", "J_meV": -8.3}, {"pair": "Pd–Pd", "distance_Å": 8.28, "neighbours": 4, "spins": "parallel", "J_meV": -5.1}, {"pair": "Pd–Pd", "distance_Å": 9.26, "neighbours": 8, "spins": "parallel", "J_meV": 1.4}, {"pair": "Pd–Pd", "distance_Å": 9.26, "neighbours": 8, "spins": "opposed", "J_meV": -1.3}, {"pair": "Pd–Pd", "distance_Å": 9.26, "neighbours": 8, "spins": "opposed", "J_meV": 0.6}, {"pair": "Pd–Pd", "distance_Å": 11.71, "neighbours": 4, "spins": "parallel", "J_meV": 1.3}, {"pair": "Pd–Pd", "distance_Å": 11.71, "neighbours": 8, "spins": "parallel", "J_meV": -0.2}, {"pair": "Pd–Pd", "distance_Å": 12.42, "neighbours": 2, "spins": "parallel", "J_meV": -3.3}, {"pair": "Pd–Pd", "distance_Å": 12.42, "neighbours": 4, "spins": "opposed", "J_meV": 1.6}, {"pair": "Pd–Pd", "distance_Å": 12.42, "neighbours": 24, "spins": "67% opposed", "J_meV": 0.0}, {"pair": "Pd–Pd", "distance_Å": 13.09, "neighbours": 24, "spins": "67% opposed", "J_meV": {"from": -0.7, "to": 0.9}}]}, "ground_state": {"method": "r²SCAN", "program": "dft", "energy_above_hull_meV_per_atom": 75, "magnetic_order": "antiferromagnetic"}, "notes_on_the_results": {"notes": ["An oxide or a halide without a gap is often a false metal, whose couplings can be far from the real crystal's.", "In this calculation it is a metal.", "All of one atom's couplings add up to: Pd +109 meV. In such a sum each counts as positive where it favours this order. The model fades them out between 12 and 24 Å, and each sum is of the faded ones, though the chief couplings are given whole. Pairs that the crystal's symmetry relates have different couplings in this order, which no Heisenberg model on a rigid lattice would give. One cause may be that the order strains the cell, so that the pairs' lengths differ from those listed by up to 0.22 Å. The couplings are therefore averaged, and then add up to: Pd −23.1 meV. In the model, parallel spins lie 24 meV per spin above this order, with the structure held.", "Cooled in UppASD, the model ends in another collinear order, 37 meV per spin below this order. In that state the Pd–Pd pairs at 4.14 Å that are opposed in this order have a mean cosine of 0.00, and the Pd–Pd pairs at 8.28 Å that are parallel in this order have a mean cosine of −1.00. That is for the averaged couplings. With those that were calculated, a small turn lowers this order's energy.", "In a classical Monte Carlo (UppASD) the cooled state orders at 145 K, against 194 K in mean field. Since that state isn't the collinear order that was calculated, neither of its temperatures is given as a value. Couplings from small turns may not hold so far from the calculated order, so they suggest only that turning some spins would lower it. Moments this small change their size as they turn, which the model leaves out, so the temperatures may be wrong by a factor of two or more.", "The response is on a k-mesh of 343 points, with a smearing of 0.1 eV.", "A metal's distant couplings converge slowly. In our test on 142 metals of up to 16 atoms, by the force theorem, a k-mesh 1.5 times as fine, with the couplings faded out by 36 Å, changed the mean-field temperature by a median 1%. It changed those stiffnesses and magnon speeds that we would give as values by a median 3%, and one in ten by over 14%, and it reversed the order's stability against small turns in 9 of the metals.", "The remaining notes are on the crystal's structure and ground state.", "In its magnetic order, a distortion strains the crystal by up to 1.8% and shifts atoms by up to 0.02 Å, which is averaged out in the structure that is given."]}, "run_times": {"this_property": ["r²SCAN single point (17 atoms, 4×4×4 k-mesh, spin-polarised, light settings): 16 s on 4 vCPUs (Intel Xeon).", "r²SCAN single point with exchange couplings (17 atoms, 7×7×7 k-mesh, spin-polarised): 5.7 min on 16 vCPUs (Intel Xeon).", "UppASD, classical Heisenberg Monte Carlo temperature scan with the model's ground state (4 spins and 1,612 couplings per cell, supercells of some thousands of spins): 13 min on 2 vCPUs (AMD EPYC).", "Together these used 2.0 vCPU-hours."]}}